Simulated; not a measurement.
{"formula": "AgCuIn2Te4", "space_group": "I-4", "property": "second-order optical susceptibility", "method": {"name": "r²SCAN perturbation theory to third order, for the electrons at low frequency with the ions held, on the structure from r²SCAN+rVV10", "program": "The DFT code, with our own scripts for the figures over directions", "known_error": "The error of these figures isn't known, since our tests against measurement counted no such run."}, "notes": ["The response has local fields but no excitons, and keeps r²SCAN's own gap, which is about 0.5 eV on its k-mesh, though a mesh can miss the band edges.", "Copper's filled 3d levels lie too high in r²SCAN, which often makes the gap far too narrow, so the electrons' response may be several times too large.", "If spin–orbit coupling, which this response leaves out, makes the real gap narrower than r²SCAN's is without it, the electrons' response is probably larger, and if it closes or inverts the gap these values don't hold.", "The remaining notes are on the crystal's structure and ground state.", "The ground state's two gaps alone don't show whether spin–orbit coupling has inverted the bands.", "r²SCAN+rVV10 puts Cu's and Ag's filled d levels too high, so such a compound's gap is typically 0.6 to 1.1 eV too narrow, and can close.", "With spin–orbit coupling a gap in r²SCAN+rVV10 is usually too narrow, unless the bands are inverted, so it needn't be nearer the real one than the gap without."], "caution": "Some of these results are doubtful; see the notes after them.", "structure": {"cell": {"a": 6.316, "c": 12.662}, "sites": [["Ag", "2a", 0, 0, 0], ["Cu", "2c", 0, 0.5, 0.25], ["In", "2b", 0, 0, 0.5], ["In", "2d", 0, 0.5, 0.75], ["Te", "8g", 0.2304, 0.2637, 0.1308]], "relaxed_in": "r²SCAN+rVV10", "starting_structure": "a calculated one from the Materials Project"}, "values": {"powder_d_pm_per_V": null, "largest_d_with_pump_and_harmonic_polarised_alike_pm_per_V": null}, "ground_state": {"method": "r²SCAN+rVV10", "program": "dft", "energy_above_hull_meV_per_atom": 3, "magnetic_order": "none"}, "notes_on_the_results": {"notes": ["This run failed a check, so its figures are only in these notes, as calculated, and aren't given as values. In r²SCAN+rVV10 the least direct gap is only 0.47 eV, under our limit of 0.7 eV, below which a response of third order depends strongly on the gap, and may not be converged.", "d = χ⁽²⁾/2 in pm/V, with x, y and z along a, b and c: d₁₄ = +231, d₃₁ = +33.8, and symmetry gives the rest.", "Kurtz and Perry's root mean square over orientations, as for a powder, is 198 pm/V. With the pump and its harmonic polarised alike, d reaches 270 pm/V, at θ = 55° from z and φ = 41° from x.", "The electrons' refractive index at low frequency is 3.329 for light polarised across c and 3.303 along it. Miller's ratio, the powder's d over the cube of the mean susceptibility of 10.0, is 0.196 pm/V. The run bounds its own numerical error at 0.03 pm/V in an entry of d."]}, "run_times": {"this_property": ["r²SCAN DFPT Raman tensors and χ⁽²⁾ with their ground state (8 atoms, 4×4×4 k-mesh, 7×7×7 k-mesh for the density and further k-points of its own for the field's response): 25 min on 16 vCPUs (AMD EPYC)."]}}